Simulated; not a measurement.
{"material": "amorphous SiO₂/largely crystalline HfO₂ with an oxide layer of 50% Ce and 50% Po", "family": "dipole layers between amorphous silica and largely crystalline hafnia", "design": {"dopant": "Ce", "codopant": "Po", "share": 50}, "added_cations_1e14_per_cm2": {"Ce": 3.63, "Po": 3.63}, "method": "Learned potentials made this structure. NEP89 quenched the two films, and PET-MAD relaxed them, and then, with every mass set to 25 u, melted the middle of the stack at 5000 K, held it at 3200 K for 4.5 ps, cooled it to 1400 K in 9 ps and then to 100 K, and relaxed it. r²SCAN at 500 eV (PAW, Γ point, dipole correction) then relaxed it for up to 12 steps, towards 0.12 eV/Å. Atoms tagged 0 stayed where the potentials put them, and those tagged 2 moved as one body. The undoped stacks' and crystalline oxides' values were calculated beforehand in the DFT code, with the same PAW files. A threshold shift is the vacuum step of a blank, which is the same stack with a layer of HfO₂, less this stack's.", "check_against_measurements": "This method missed its check: for six elements, differences between mean shifts were 0.32 V off, where 0.25 was allowed and predicting no change gives 0.44. That supports a large change's direction, and not its size. The other quantities are unchecked. No measured shift was compared for Ce. No measured shift was compared for Po.", "limits": "There is no silicon channel, gate metal or fixed charge, and the layer was put at the interface by hand. The potentials have no explicit long-range electrostatics. PET-MAD's energies favour large dipoles more than r²SCAN's do, so it probably exaggerates differences between layers. The slab's free faces can set its gap. The melt's height is fixed by an assumed volume for each oxide, which the added thickness mostly repeats.", "note": "This is one small glass. Its step scatters from glass to glass by 0.6 to 1.2 V, depending on the layer, so only the mean of many is a prediction. A state's shares are as the DFT code divides it among the atoms, and another division would give other shares.", "zero_of_the_shifts": "The blank only adds HfO₂ to HfO₂, which should shift nothing, yet its vacuum step lies 0.26 ± 0.05 V from that of the stack with no layer, for an unknown cause. So the zero of these shifts is unsure by about that much, and those from the blank were mostly more negative than the measured ones.", "threshold_shift_of_all_cells_V": {"mean": -0.741, "standard_error": 0.06, "cells": 122, "mean_from_the_stack_with_no_layer": -0.474}, "r2SCAN": {"vacuum_step_hafnia_less_silica_eV": -0.356, "slab_gap_eV": 0.334, "highest_filled_state_shares": {"Si": 0.0, "O": 0.94, "Hf": 0.05, "Po": 0.0, "Ce": 0.01}, "lowest_empty_state_shares": {"Si": 0.0, "O": 0.04, "Hf": 0.0, "Po": 0.0, "Ce": 0.96}, "threshold_shift_V": -1.016, "largest_force_left_eV_per_angstrom": 0.09, "dopants": {"Ce": {"effective_coordination_number": 4.39, "oxygen_bond_angstrom": 2.201, "share_of_its_oxygens_on_Si": 0.58, "share_of_its_oxygens_on_Hf": 0.37}, "Po": {"effective_coordination_number": 3.69, "oxygen_bond_angstrom": 2.083, "share_of_its_oxygens_on_Si": 0.47, "share_of_its_oxygens_on_Hf": 0.47}}, "Si_O_Si_bridges": 38, "oxygens_on_one_Si": 20, "O_O_bonds": 0}, "structure_from_the_learned_potentials": {"cell_angstrom": [10.5, 10.5, 30.0], "elements": "Si Si Si O Si O Si O O O O Si Si Si Si O O Si O Si Si O O Si O Si O O Si O O Si O Si O Si Si O Si Si Si O O O O O O O O Si O O O O Si O O O O O O O O O O O O O O O O O O Hf Hf O O O O O O O O O Hf O O O O O O O O Hf O O O Hf O Hf O O Hf O Hf Hf Hf O O O Hf O O Hf Hf O O Hf O O Hf Hf O O O Hf Hf O O Hf Hf O Hf O O O O Hf Hf O O Hf O O O Po O Ce O Po Po O O O O O O O O O Po O Ce O Ce O O Ce", "tags": "101111000111011101011101101001101000010001110000010101001001000001010111211112112111222122212111221211221122222222112222112121111211212112121221111111111111111111111111", "positions_angstrom": [[2.624, 5.745, 11.483], [4.583, 10.281, 6.382], [5.666, 5.635, 11.306], [0.77, 7.288, 14.923], [6.35, 1.644, 15.1], [8.578, 3.838, 10.281], [7.96, 3.932, 8.768], [3.571, 0.845, 5.624], [2.392, 4.998, 7.886], [5.222, 8.753, 13.36], [5.779, 6.612, 10.005], [9.8, 0.34, 17.752], [2.43, 1.911, 6.141], [2.803, 1.266, 11.631], [5.188, 2.602, 10.761], [2.934, 0.738, 10.088], [4.439, 0.126, 7.985], [10.269, 3.629, 14.538], [9.932, 1.533, 7.64], [8.29, 6.88, 12.323], [9.199, 10.027, 10.822], [4.191, 5.7, 12.09], [4.771, 2.489, 9.163], [0.595, 6.286, 13.705], [5.822, 4.069, 10.948], [3.667, 1.329, 8.786], [3.018, 6.441, 10.058], [2.744, 3.464, 5.713], [8.448, 7.494, 6.939], [8.61, 10.366, 18.747], [9.245, 10.482, 12.353], [3.612, 7.319, 6.669], [1.7, 4.442, 11.226], [7.721, 10.218, 6.2], [0.664, 5.128, 6.02], [2.115, 6.365, 8.717], [6.062, 6.389, 8.408], [9.672, 7.004, 17.776], [2.249, 4.91, 6.261], [8.604, 1.15, 8.494], [9.87, 1.815, 6.036], [3.809, 2.567, 11.674], [9.6, 6.186, 13.031], [8.8, 6.919, 10.745], [9.361, 3.34, 5.699], [0.924, 1.578, 5.572], [7.606, 2.42, 8.309], [9.434, 7.773, 8.217], [8.337, 8.736, 5.898], [9.919, 7.502, 9.716], [4.711, 6.505, 7.547], [6.134, 1.4, 11.238], [7.852, 10.403, 7.813], [9.565, 10.323, 16.228], [9.651, 4.77, 6.443], [9.295, 4.494, 8.015], [0.64, 6.476, 9.435], [6.132, 10.405, 5.855], [3.072, 6.178, 5.613], [7.68, 9.496, 10.638], [4.128, 8.732, 6.083], [7.008, 7.414, 7.633], [8.808, 6.131, 6.108], [6.715, 4.896, 8.397], [2.352, 7.602, 7.679], [0.891, 4.732, 14.117], [8.712, 0.802, 5.457], [1.758, 6.658, 12.558], [2.51, 1.845, 7.768], [9.276, 0.943, 9.96], [6.892, 5.974, 12.326], [2.47, 1.253, 16.983], [8.706, 1.613, 24.47], [2.888, 7.103, 20.426], [7.906, 0.385, 20.47], [6.117, 8.425, 17.157], [1.142, 7.114, 19.33], [8.676, 3.363, 22.515], [3.977, 9.425, 18.519], [9.93, 8.738, 20.843], [1.021, 8.599, 24.543], [9.542, 3.068, 13.199], [3.551, 3.656, 15.973], [2.179, 5.314, 20.925], [4.83, 5.101, 22.999], [8.709, 8.605, 24.479], [8.673, 10.352, 22.523], [9.339, 4.081, 15.742], [5.95, 3.354, 22.703], [3.46, 1.605, 24.482], [8.679, 6.863, 22.514], [3.402, 3.658, 18.618], [0.706, 6.857, 22.714], [9.457, 3.366, 19.888], [0.643, 2.36, 15.133], [9.756, 5.16, 20.82], [3.462, 8.596, 24.47], [7.42, 6.854, 24.096], [7.591, 6.321, 15.84], [10.086, 5.109, 23.001], [7.525, 7.283, 19.611], [4.679, 1.377, 18.673], [7.414, 3.358, 24.096], [3.427, 6.834, 22.522], [5.835, 8.157, 19.14], [0.811, 10.314, 20.32], [10.086, 8.604, 23.012], [3.42, 10.358, 22.525], [3.421, 3.345, 22.516], [3.46, 5.092, 24.476], [10.086, 1.606, 23.008], [1.019, 1.607, 24.538], [1.016, 5.107, 24.534], [7.417, 10.356, 24.104], [3.989, 10.478, 20.281], [6.242, 9.997, 19.954], [0.698, 3.356, 22.717], [2.171, 10.352, 24.113], [6.27, 8.602, 24.527], [0.699, 10.354, 22.73], [2.694, 3.523, 20.538], [4.066, 5.219, 17.446], [6.265, 5.105, 24.525], [0.604, 10.057, 18.367], [8.706, 5.113, 24.466], [9.464, 6.95, 19.869], [4.187, 0.243, 17.072], [6.616, 3.324, 15.347], [4.855, 1.695, 21.011], [2.169, 6.848, 24.106], [7.715, 4.63, 16.768], [2.268, 9.069, 20.634], [4.829, 1.606, 23.005], [4.21, 6.7, 18.856], [6.267, 1.611, 24.529], [0.911, 3.436, 19.42], [4.63, 8.398, 20.889], [4.838, 8.6, 23.003], [5.563, 2.995, 19.492], [5.945, 10.355, 22.719], [9.891, 1.392, 20.84], [2.17, 3.352, 24.104], [5.952, 6.851, 22.705], [4.74, 4.397, 20.662], [7.848, 8.176, 13.182], [3.09, 8.983, 13.762], [10.332, 8.961, 10.339], [6.244, 7.757, 15.259], [9.976, 1.948, 17.91], [10.195, 0.542, 14.377], [1.046, 7.412, 17.227], [8.634, 4.467, 18.494], [4.887, 5.868, 15.632], [1.272, 1.638, 11.95], [7.479, 2.296, 19.987], [1.428, 10.096, 14.495], [5.92, 4.297, 17.863], [2.014, 5.571, 17.114], [4.978, 1.863, 14.222], [7.448, 0.857, 14.224], [4.722, 3.966, 14.408], [3.897, 9.252, 15.579], [1.508, 2.975, 17.302], [2.282, 1.23, 20.344], [6.723, 10.169, 12.424], [3.463, 0.11, 12.556], [6.0, 0.884, 16.443], [10.391, 3.213, 11.246]]}, "structure_after_r2SCAN": {"cell_angstrom": [10.5, 10.5, 30.0], "elements": "Si Si Si O Si O Si O O O O Si Si Si Si O O Si O Si Si O O Si O Si O O Si O O Si O Si O Si Si O Si Si Si O O O O O O O O Si O O O O Si O O O O O O O O O O O O O O O O O O Hf Hf O O O O O O O O O Hf O O O O O O O O Hf O O O Hf O Hf O O Hf O Hf Hf Hf O O O Hf O O Hf Hf O O Hf O O Hf Hf O O O Hf Hf O O Hf Hf O Hf O O O O Hf Hf O O Hf O O O Po O Ce O Po Po O O O O O O O O O Po O Ce O Ce O O Ce", "tags": "101111000111011101011101101001101000010001110000010101001001000001010111211112112111222122212111221211221122222222112222112121111211212112121221111111111111111111111111", "positions_angstrom": [[2.687, 5.74, 11.445], [4.583, 10.281, 6.382], [5.726, 5.632, 11.304], [0.957, 7.259, 14.892], [6.559, 1.664, 14.991], [8.599, 3.826, 10.274], [7.96, 3.932, 8.768], [3.571, 0.845, 5.624], [2.392, 4.998, 7.886], [5.344, 8.795, 13.345], [5.814, 6.616, 10.009], [9.993, 0.081, 17.602], [2.43, 1.911, 6.141], [2.874, 1.26, 11.645], [5.238, 2.598, 10.745], [2.955, 0.736, 10.094], [4.439, 0.126, 7.985], [10.447, 3.615, 14.501], [9.932, 1.533, 7.64], [8.36, 6.877, 12.353], [9.266, 10.014, 10.804], [4.245, 5.705, 12.072], [4.771, 2.489, 9.163], [0.697, 6.278, 13.676], [5.877, 4.068, 10.943], [3.667, 1.329, 8.786], [3.053, 6.457, 10.028], [2.744, 3.464, 5.713], [8.448, 7.494, 6.939], [8.782, 10.229, 18.616], [9.38, 10.444, 12.328], [3.612, 7.319, 6.669], [1.801, 4.418, 11.172], [7.721, 10.218, 6.2], [0.664, 5.128, 6.02], [2.115, 6.365, 8.717], [6.062, 6.389, 8.408], [9.82, 6.662, 17.774], [2.249, 4.91, 6.261], [8.604, 1.15, 8.494], [9.87, 1.815, 6.036], [3.88, 2.557, 11.679], [9.673, 6.19, 13.061], [8.857, 6.918, 10.773], [9.361, 3.34, 5.699], [0.924, 1.578, 5.572], [7.606, 2.42, 8.309], [9.434, 7.773, 8.217], [8.337, 8.736, 5.898], [9.942, 7.499, 9.709], [4.711, 6.505, 7.547], [6.223, 1.409, 11.154], [7.852, 10.403, 7.813], [9.729, 10.084, 16.075], [9.651, 4.77, 6.443], [9.295, 4.494, 8.015], [0.646, 6.453, 9.43], [6.132, 10.405, 5.855], [3.072, 6.178, 5.613], [7.753, 9.468, 10.641], [4.128, 8.732, 6.083], [7.008, 7.414, 7.633], [8.808, 6.131, 6.108], [6.715, 4.896, 8.397], [2.352, 7.602, 7.679], [1.045, 4.73, 14.064], [8.712, 0.802, 5.457], [1.797, 6.66, 12.476], [2.51, 1.845, 7.768], [9.296, 0.937, 9.95], [6.95, 5.973, 12.334], [2.783, 1.032, 16.855], [8.912, 1.524, 24.415], [3.051, 7.015, 20.402], [8.158, 0.155, 20.407], [6.124, 8.579, 17.135], [1.27, 7.053, 19.338], [8.882, 3.275, 22.46], [4.066, 9.286, 18.547], [10.002, 8.718, 20.761], [1.227, 8.51, 24.488], [9.687, 3.103, 13.145], [3.754, 3.552, 15.917], [2.39, 5.199, 20.844], [5.036, 5.013, 22.945], [8.916, 8.517, 24.424], [8.879, 10.264, 22.468], [9.48, 4.11, 15.659], [6.156, 3.266, 22.648], [3.666, 1.517, 24.427], [8.885, 6.775, 22.459], [3.599, 3.483, 18.565], [0.912, 6.769, 22.659], [9.627, 3.248, 20.002], [0.787, 2.327, 15.066], [9.927, 5.081, 20.786], [3.668, 8.508, 24.415], [7.626, 6.766, 24.041], [7.644, 6.349, 15.967], [10.292, 5.021, 22.946], [7.683, 7.153, 19.497], [4.997, 1.223, 18.583], [7.62, 3.27, 24.041], [3.633, 6.746, 22.467], [5.977, 8.049, 19.097], [1.0, 10.196, 20.203], [10.292, 8.516, 22.958], [3.626, 10.27, 22.47], [3.627, 3.257, 22.461], [3.666, 5.004, 24.421], [10.293, 1.518, 22.953], [1.225, 1.519, 24.483], [1.223, 5.018, 24.479], [7.624, 10.268, 24.049], [4.167, 10.367, 20.257], [6.439, 9.852, 19.931], [0.904, 3.268, 22.662], [2.377, 10.264, 24.058], [6.477, 8.514, 24.472], [0.905, 10.266, 22.675], [2.915, 3.405, 20.494], [4.23, 5.094, 17.449], [6.471, 5.017, 24.47], [0.764, 9.768, 18.258], [8.913, 5.025, 24.412], [9.616, 6.867, 19.875], [4.495, 0.025, 17.057], [6.814, 3.316, 15.353], [4.95, 1.648, 20.94], [2.376, 6.76, 24.052], [7.916, 4.591, 16.799], [2.412, 8.959, 20.678], [5.035, 1.518, 22.951], [4.37, 6.599, 18.812], [6.473, 1.523, 24.474], [1.062, 3.273, 19.417], [4.808, 8.286, 20.842], [5.044, 8.512, 22.948], [5.82, 2.856, 19.458], [6.151, 10.267, 22.664], [10.115, 1.254, 20.78], [2.376, 3.264, 24.05], [6.158, 6.762, 22.65], [4.96, 4.286, 20.581], [7.923, 8.164, 13.22], [3.162, 8.955, 13.704], [10.395, 8.959, 10.291], [6.347, 7.752, 15.254], [10.293, 1.667, 17.703], [10.268, 0.536, 14.304], [1.164, 7.221, 17.239], [8.776, 4.119, 18.493], [4.994, 5.857, 15.617], [1.338, 1.657, 11.942], [7.678, 2.083, 20.042], [1.455, 10.022, 14.212], [6.102, 4.223, 17.825], [2.192, 5.441, 17.127], [5.246, 1.916, 14.043], [7.684, 0.923, 14.102], [4.919, 3.97, 14.417], [3.945, 9.148, 15.522], [1.736, 2.693, 17.326], [2.466, 1.094, 20.153], [6.77, 10.195, 12.407], [3.564, 0.108, 12.546], [6.204, 0.755, 16.23], [10.464, 3.206, 11.188]]}, "run_times": ["melt and quench of 2 cells with the learned potential PET-MAD, 64 runs (168 atoms): 2,161 to 6,933 s each on 4 vCPUs (AMD EPYC, Intel Xeon).", "r²SCAN relaxation, 127 runs (168 atoms): 713 to 6,654 s each on 16 vCPUs (AMD EPYC, Intel Xeon).", "HSE06 single point, 4 runs (168 atoms): 959 to 1,657 s each on 16 vCPUs (AMD EPYC, Intel Xeon).", "r²SCAN relaxation, with no result as it passed its time limit: 21,604 s on 16 vCPUs (Intel Xeon)."]}